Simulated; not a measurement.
{"formula": "Au4Sn2BiSb", "space_group": "I4/mmm", "property": "relaxed structure and formation energy", "method": {"name": "r²SCAN", "program": "our DFT code", "known_error": "On compounds other than oxides and halides in our tests, it missed measured formation enthalpies by 0.06 eV per atom and volumes by 1.6% on average. Its competing phases and elements may have used any of our builds. Put on one zero, their energies agreed within 0.13 meV per atom in nine of ten, but about one magnetic run in fifty ended in another state."}, "notes": ["The values with spin–orbit coupling rest on a further run, with no atom moved. All the others leave it out. In our tests on six compounds, our DFT code and VASP differed by 0.01 eV per atom on average in the coupling's effect on the formation energy.", "The hull is built from a list of measured and predicted phases of these elements, in the same method. Most of those were relaxed by a learned potential and then loosely by DFT, which in a few left the potential's cell as it was.", "In our tests the cohesive energies of 22 transition metals missed by 0.4 eV per atom on average, and a compound carries its elements' errors in proportion.", "Without spin–orbit coupling, which lowers free atoms of Tl, Pb, Bi and Po, the cohesive energy is too high.", "The states at the Fermi level are averaged over about 0.1 eV.", "A label such as Au1 counts that element's sites, in the structure's order.", "Our list of phases has no other structure of this formula, so none was compared.", "r²SCAN puts grey tin, the reference for Sn, about 0.1 eV per atom too far below white tin, the metal (against the real difference in Mehl et al., arXiv:2010.07168). So a metal's formation energy can be about 0.1 eV too high for each Sn atom, as our fit to measured intermetallics also finds, with a wide scatter. That changes its energy above the hull only where elemental Sn is a competing phase."], "structure": {"cell": {"a": 5.743, "c": 11.514}, "sites": [["Au", "4c", 0, 0.5, 0], ["Au", "4e", 0, 0, 0.2551], ["Sn", "4d", 0, 0.5, 0.25], ["Bi", "2a", 0, 0, 0], ["Sb", "2b", 0, 0, 0.5]], "relaxed_in": "r²SCAN", "before_relaxation": {"source": "a calculated one from the Alexandria database", "space_group": "Fmmm", "cell": {"a": 7.532, "b": 8.948, "c": 11.584}, "sites": [["Au", "8e", 0.25, 0.25, 0], ["Au", "8i", 0, 0, 0.2554], ["Sn", "8f", 0.25, 0.25, 0.25], ["Bi", "4a", 0, 0, 0], ["Sb", "4b", 0, 0, 0.5]]}}, "values": {"formation_energy_eV_per_atom": -0.039, "energy_above_hull_meV_per_atom": 42, "cohesive_energy_eV_per_atom": 3.17, "band_gap_eV": 0.0, "states_at_fermi_level_per_eV_per_atom": 0.46, "unenhanced_sommerfeld_coefficient_mJ_per_K2_per_mol_of_atoms": 1.09, "density_g_per_cm3": 11.86, "volume_Å3_per_atom": 23.73, "magnetic_order": "none", "formation_energy_with_spin_orbit_eV_per_atom": -0.02, "band_gap_with_spin_orbit_eV": 0.0, "states_at_fermi_level_with_spin_orbit_per_eV_per_atom": 0.46, "dimensions_of_bonding": 3, "is_polar": false, "nearest_neighbours_Å": {"Au–Sb": 2.82, "Au–Bi": 2.87, "Au–Sn": 2.87}, "neighbours": {"Au1": "2 Bi at 2.87 Å, 2 Sb at 2.87 Å and 2 Sn at 2.88 Å", "Au2": "1 Sb at 2.82 Å, 4 Sn at 2.87 Å and 1 Bi at 2.94 Å", "Sn": "6 Au (4 at 2.87 and 2 at 2.88 Å) [octahedron]", "Bi": "6 Au (4 at 2.87 and 2 at 2.94 Å) [octahedron]", "Sb": "6 Au (2 at 2.82 and 4 at 2.87 Å) [octahedron]"}, "lowest_mixture_of_other_formulas": [{"formula": "Au2SnBi", "space_group": "Pmmn", "share_of_atoms": 0.5, "formation_energy_eV_per_atom": -0.075, "structure_is_from": "Alexandria"}, {"formula": "AuSn", "space_group": "P6_3/mmc", "share_of_atoms": 0.25, "formation_energy_eV_per_atom": -0.13, "structure_is_from": "the Materials Project"}, {"formula": "AuSb2", "space_group": "Pa-3", "share_of_atoms": 0.188, "formation_energy_eV_per_atom": -0.059, "structure_is_from": "the Materials Project"}, {"formula": "Au", "share_of_atoms": 0.062}], "energy_above_that_mixture_meV_per_atom": 42}, "notes_on_the_results": {"notes": ["DFT reaches this structure both by itself and after a learned potential has taken the relaxation's first steps. No distortion of lower symmetry was looked for, except any that an order of spins or orbitals brings, so the crystal may be unstable against one.", "The crystal's relaxation began in space group Fmmm with 8 atoms in the primitive cell, and ended within 0.03 Å of the higher symmetry of space group I4/mmm.", "The formation energy is relative to fcc Au, grey Sn, rhombohedral Bi and rhombohedral Sb.", "No lower state came from starting with parallel spins."]}, "run_times": {"relaxation_and_ground_state": ["The learned potential PET-MAD, first guess at the structure, which DFT may not use (8 atoms): 12 s on 4 vCPUs (AMD EPYC).", "Our DFT code, r²SCAN single point, 5 runs (8 atoms): from 10 s (180 k-points, light settings) to 17 s (180 k-points, spin-polarised, light settings) on 4 vCPUs (AMD EPYC), summing to 66 s.", "Our DFT code, r²SCAN relaxation, 4 runs (8 atoms): from 8 s (432 k-points, 5 steps) to 20 s (200 k-points, 10 steps) on 16 vCPUs (AMD EPYC), summing to 48 s.", "Our DFT code, r²SCAN relaxation (8 atoms, 72 k-points, 4 steps): 12 s on 4 vCPUs (AMD EPYC).", "Our DFT code, r²SCAN single point with band energies (8 atoms, 245 k-points, bands at 183 k-points): 12 s on 16 vCPUs (AMD EPYC).", "Our DFT code, r²SCAN single point with density of states (8 atoms, 5×5×5 k-mesh, 10×10×10 k-mesh for the density of states): 13 s on 16 vCPUs (AMD EPYC).", "Our DFT code, r²SCAN+SOC single point with density of states (8 atoms, 5×5×5 k-mesh, 10×10×10 k-mesh for the density of states): 30 s on 16 vCPUs (AMD EPYC).", "Together these used 33 vCPU-minutes."]}}